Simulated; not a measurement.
{"material": "Ag(111) on TiC(001) (rock salt structure)", "family": "metal films on conducting carbides and nitrides", "design": {"metal": "Ag(111)", "substrate": "TiC(001)"}, "interface": "Ag(111) on TiC(001) (rock salt structure)", "metal_structure": "fcc", "model": "A clean film on a clean face, at 0 K. It is strained to a common cell with at least six of its atoms to a layer, and never to a smaller one or a multiple of that, even where the two lattices match, so it usually meets the face at many different sites. The work of adhesion is the work to part them, or twice the metal's surface energy if that is less. The contact angle follows from it by the Young–Dupré equation.", "method": "r²SCAN+rVV10 with PAW at 450 eV, in the DFT code. The learned potential PET-MAD searched for the face's reconstruction and the film's placing, and DFT relaxed the lowest that it found, with the ceramic's lower half held and the film's outer layers rigid. There is no dipole correction. Each material's crystal and surface energy, and an insulator's band edges, were calculated once beforehand, and aren't among this design's timed runs.", "check_against_measurements": {"summary": "The work of adhesion was compared with published wetting, mostly read at second hand (Samsonov 1980, Xiao 1996, Nicholas 1998, Frage 2002, and others). Nearly all is of liquid drops, whose works were divided by 0.78, the median ratio of the liquids' measured tensions to the calculated surface energies. Only six pairs on these crystals were scored, too few for a verdict. Changes between Ag, Cu, Co and Ni on TiN were 0.89 J/m² off, against 1.68 for predicting none. The one change of substrate was 2.7 J/m² off, against a single doubtful angle for Co on ZrN, so the least change is supported only for a change of metal. On TiN and TiC, Ag, Cu, Co and Sn came out 0.5 to 1.2 J/m² too high. Pairs that reacted in the laboratory or were disputed were left out, though some are allowed here, such as Co on TiC. The angle was not scored, and the height is unchecked. Those six are all on the rock salt structure. Two that were found later, Cu on Mo₂C and Ag on Ti₂SnC, were missed by 0.1 and 0.2 J/m². The second was calculated to wet fully, so its value is just twice silver's surface energy. The other structures are unchecked, as are films of Sb, Bi and compounds.", "properties": {"work of adhesion": {"bar": "missed, with an error in a change of 1.30 J/m² where at most 0.45 was allowed, on 4 independent changes where 8 were needed", "least_change_taken_as_resolved": "1.5 J/m²"}}}, "work_of_adhesion_J_per_m2": 1.66, "work_to_part_J_per_m2": 1.66, "work_to_part_before_sides_relax_J_per_m2": 1.82, "work_to_part_by_PET_MAD_J_per_m2": 1.26, "given_back_as_sides_relax_J_per_m2": {"film": 0.13, "ceramic": 0.03}, "contact_angle_degrees": 70, "metal_surface_energy_J_per_m2": 1.24, "ceramic_surface_energy_mean_of_both_faces_J_per_m2": 2.1, "first_layer_above_highest_ceramic_atom_angstrom": 2.33, "first_layer_to_nearest_ceramic_atom": {"Ag–C": {"least_angstrom": 2.3, "mean_angstrom": 2.58, "film_atoms": 14, "film_atoms_near_the_least": 10, "near_means_within_angstrom": 0.35}, "Ag–Ti": {"least_angstrom": 2.78, "mean_angstrom": 2.87, "film_atoms": 14, "film_atoms_near_the_least": 14, "near_means_within_angstrom": 0.35}}, "in_the_top_angstrom_of_a_cell_of_the_bare_face": "1 C and 1 Ti", "area_angstrom2": 102.7, "film_principal_strains": [0.0602, -0.0381], "angle_as_laid_between_film_shortest_in_plane_bond_and_face_shortest_repeat_degrees": 13.0, "k_mesh": [3, 3, 1], "structure_relaxed_by_PET_MAD": {"cell_angstrom": [[3.055, 9.166, 0.0], [-9.166, 6.111, 0.0], [0.0, 0.0, 27.003]], "elements": ["C", "C", "C", "C", "C", "C", "C", "C", "C", "C", "C", "Ti", "Ti", "Ti", "Ti", "Ti", "Ti", "Ti", "Ti", "Ti", "Ti", "Ti", "C", "C", "C", "C", "C", "C", "C", "C", "C", "C", "C", "Ti", "Ti", "Ti", "Ti", "Ti", "Ti", "Ti", "Ti", "Ti", "Ti", "Ti", "C", "C", "C", "C", "C", "C", "C", "C", "C", "C", "C", "Ti", "Ti", "Ti", "Ti", "Ti", "Ti", "Ti", "Ti", "Ti", "Ti", "Ti", "C", "C", "C", "C", "C", "C", "C", "C", "C", "C", "C", "Ti", "Ti", "Ti", "Ti", "Ti", "Ti", "Ti", "Ti", "Ti", "Ti", "Ti", "Ag", "Ag", "Ag", "Ag", "Ag", "Ag", "Ag", "Ag", "Ag", "Ag", "Ag", "Ag", "Ag", "Ag", "Ag", "Ag", "Ag", "Ag", "Ag", "Ag", "Ag", "Ag", "Ag", "Ag", "Ag", "Ag", "Ag", "Ag", "Ag", "Ag", "Ag", "Ag", "Ag", "Ag", "Ag", "Ag", "Ag", "Ag", "Ag", "Ag", "Ag", "Ag", "Ag", "Ag", "Ag", "Ag", "Ag", "Ag", "Ag", "Ag", "Ag", "Ag", "Ag", "Ag", "Ag", "Ag"], "positions_angstrom": [[-4.583, 7.637, 5.5], [-4.583, 10.692, 5.5], [-4.583, 13.748, 5.5], [-1.527, 4.582, 5.5], [-1.527, 7.637, 5.5], [-1.527, 10.692, 5.5], [-4.583, 4.582, 5.5], [-7.638, 7.637, 5.5], [-7.638, 10.692, 5.5], [1.528, 7.637, 5.5], [-1.527, 1.527, 5.5], [-6.11, 6.11, 5.599], [-6.11, 9.166, 5.599], [-6.11, 12.221, 5.599], [-3.055, 3.055, 5.599], [-3.055, 6.11, 5.599], [-3.055, 9.166, 5.599], [-3.055, 12.221, 5.599], [-9.166, 6.11, 5.599], [0.0, 3.055, 5.599], [0.0, 6.11, 5.599], [0.0, 9.166, 5.599], [-6.111, 6.111, 7.687], [-6.111, 9.166, 7.687], [-6.111, 12.221, 7.687], [-3.055, 3.055, 7.687], [-3.055, 6.111, 7.687], [-3.055, 9.166, 7.687], [-3.055, 12.221, 7.687], [0.0, 0.0, 7.687], [0.0, 3.055, 7.687], [0.0, 6.111, 7.687], [0.0, 9.166, 7.687], [-4.583, 7.638, 7.687], [-4.583, 10.694, 7.687], [-4.583, 13.749, 7.687], [-1.528, 4.583, 7.687], [-1.528, 7.638, 7.687], [-1.528, 10.694, 7.687], [-4.583, 4.583, 7.687], [-7.638, 7.638, 7.687], [1.528, 4.583, 7.687], [1.528, 7.638, 7.687], [-1.528, 1.528, 7.687], [-4.584, 7.638, 9.869], [-4.577, 10.688, 9.861], [-4.578, 13.747, 9.854], [-1.531, 4.583, 9.862], [-1.526, 7.631, 9.866], [-1.528, 10.688, 9.861], [-4.589, 4.585, 9.863], [-7.637, 7.641, 9.864], [1.528, 4.581, 9.871], [1.527, 7.635, 9.855], [-1.531, 1.528, 9.851], [-6.11, 6.113, 9.824], [-6.106, 9.167, 9.828], [-6.106, 12.22, 9.825], [-3.063, 3.063, 9.825], [-3.062, 6.115, 9.828], [-3.049, 9.16, 9.828], [-3.051, 12.218, 9.823], [0.001, 0.002, 9.821], [-0.003, 3.058, 9.827], [-0.001, 6.112, 9.826], [-0.001, 9.168, 9.823], [-6.124, 6.11, 12.085], [-6.104, 9.172, 12.087], [-6.097, 12.225, 12.034], [-3.067, 3.066, 12.038], [-3.068, 6.112, 12.076], [-3.039, 9.156, 12.083], [-3.052, 12.212, 12.069], [-0.004, -0.001, 12.012], [-0.016, 3.054, 12.063], [0.005, 6.117, 12.078], [0.011, 9.178, 12.055], [-4.589, 7.651, 11.942], [-4.574, 10.699, 11.92], [-4.587, 13.755, 11.912], [-1.536, 4.574, 11.92], [-1.51, 7.614, 11.936], [-1.515, 10.684, 11.928], [-4.597, 4.594, 11.934], [-7.65, 7.647, 11.926], [-7.638, 10.705, 11.933], [1.538, 7.646, 11.911], [-1.532, 1.528, 11.904], [0.174, 9.817, 14.369], [-0.325, 12.629, 14.339], [-3.315, 14.074, 14.443], [2.991, 9.023, 14.318], [1.656, 14.716, 14.545], [-0.991, 15.552, 14.445], [-3.874, 16.753, 14.627], [2.457, 11.858, 14.364], [0.744, 17.753, 14.423], [-1.917, 18.589, 14.448], [4.593, 13.456, 14.721], [-2.879, 11.374, 14.365], [-2.594, 21.468, 14.328], [3.844, 16.242, 14.548], [1.34, 8.819, 16.757], [0.707, 11.613, 16.723], [-2.142, 12.759, 16.736], [-5.023, 13.888, 16.704], [2.796, 13.457, 16.836], [0.019, 14.454, 16.818], [-2.768, 15.545, 16.853], [3.47, 10.6, 16.763], [2.109, 16.362, 16.788], [-0.668, 17.352, 16.789], [-3.442, 18.394, 16.917], [1.509, 19.163, 16.728], [-1.328, 20.231, 16.74], [5.052, 15.183, 16.859], [2.48, 7.653, 19.15], [1.825, 10.49, 19.15], [-1.012, 11.582, 19.15], [-3.849, 12.673, 19.15], [4.007, 12.236, 19.15], [1.17, 13.328, 19.15], [-1.667, 14.419, 19.15], [-4.504, 15.51, 19.15], [3.352, 15.073, 19.15], [0.516, 16.164, 19.15], [-2.322, 17.256, 19.15], [2.698, 17.91, 19.15], [-0.139, 19.002, 19.15], [-2.976, 20.093, 19.15], [0.152, 10.272, 21.503], [-0.503, 13.109, 21.503], [-3.34, 14.2, 21.503], [2.989, 9.181, 21.503], [1.679, 14.855, 21.503], [-1.158, 15.946, 21.503], [-3.995, 17.037, 21.503], [2.334, 12.018, 21.503], [1.025, 17.692, 21.503], [-1.812, 18.783, 21.503], [4.516, 13.764, 21.503], [-2.685, 11.363, 21.503], [-2.467, 21.62, 21.503], [3.862, 16.601, 21.503]]}, "structure_relaxed_by_DFT": {"cell_angstrom": [[3.055, 9.166, 0.0], [-9.166, 6.111, 0.0], [0.0, 0.0, 27.003]], "elements": ["C", "C", "C", "C", "C", "C", "C", "C", "C", "C", "C", "Ti", "Ti", "Ti", "Ti", "Ti", "Ti", "Ti", "Ti", "Ti", "Ti", "Ti", "C", "C", "C", "C", "C", "C", "C", "C", "C", "C", "C", "Ti", "Ti", "Ti", "Ti", "Ti", "Ti", "Ti", "Ti", "Ti", "Ti", "Ti", "C", "C", "C", "C", "C", "C", "C", "C", "C", "C", "C", "Ti", "Ti", "Ti", "Ti", "Ti", "Ti", "Ti", "Ti", "Ti", "Ti", "Ti", "C", "C", "C", "C", "C", "C", "C", "C", "C", "C", "C", "Ti", "Ti", "Ti", "Ti", "Ti", "Ti", "Ti", "Ti", "Ti", "Ti", "Ti", "Ag", "Ag", "Ag", "Ag", "Ag", "Ag", "Ag", "Ag", "Ag", "Ag", "Ag", "Ag", "Ag", "Ag", "Ag", "Ag", "Ag", "Ag", "Ag", "Ag", "Ag", "Ag", "Ag", "Ag", "Ag", "Ag", "Ag", "Ag", "Ag", "Ag", "Ag", "Ag", "Ag", "Ag", "Ag", "Ag", "Ag", "Ag", "Ag", "Ag", "Ag", "Ag", "Ag", "Ag", "Ag", "Ag", "Ag", "Ag", "Ag", "Ag", "Ag", "Ag", "Ag", "Ag", "Ag", "Ag"], "positions_angstrom": [[-4.583, 7.637, 5.5], [-4.583, 10.692, 5.5], [-4.583, 13.748, 5.5], [-1.527, 4.582, 5.5], [-1.527, 7.637, 5.5], [-1.527, 10.692, 5.5], [-4.583, 4.582, 5.5], [-7.638, 7.637, 5.5], [-7.638, 10.692, 5.5], [1.528, 7.637, 5.5], [-1.527, 1.527, 5.5], [-6.11, 6.11, 5.599], [-6.11, 9.166, 5.599], [-6.11, 12.221, 5.599], [-3.055, 3.055, 5.599], [-3.055, 6.11, 5.599], [-3.055, 9.166, 5.599], [-3.055, 12.221, 5.599], [-9.166, 6.11, 5.599], [0.0, 3.055, 5.599], [0.0, 6.11, 5.599], [0.0, 9.166, 5.599], [-6.111, 6.111, 7.687], [-6.111, 9.166, 7.687], [-6.111, 12.221, 7.687], [-3.055, 3.055, 7.687], [-3.055, 6.111, 7.687], [-3.055, 9.166, 7.687], [-3.055, 12.221, 7.687], [0.0, 0.0, 7.687], [0.0, 3.055, 7.687], [0.0, 6.111, 7.687], [0.0, 9.166, 7.687], [-4.583, 7.638, 7.687], [-4.583, 10.694, 7.687], [-4.583, 13.749, 7.687], [-1.528, 4.583, 7.687], [-1.528, 7.638, 7.687], [-1.528, 10.694, 7.687], [-4.583, 4.583, 7.687], [-7.638, 7.638, 7.687], [1.528, 4.583, 7.687], [1.528, 7.638, 7.687], [-1.528, 1.528, 7.687], [-4.584, 7.636, 9.864], [-4.578, 10.687, 9.849], [-4.579, 13.746, 9.841], [-1.53, 4.582, 9.854], [-1.526, 7.629, 9.859], [-1.527, 10.687, 9.852], [-4.587, 4.584, 9.856], [-7.635, 7.639, 9.855], [1.527, 4.58, 9.86], [1.526, 7.634, 9.844], [-1.53, 1.527, 9.84], [-6.11, 6.109, 9.815], [-6.107, 9.163, 9.818], [-6.108, 12.218, 9.813], [-3.061, 3.056, 9.816], [-3.061, 6.11, 9.821], [-3.05, 9.158, 9.822], [-3.051, 12.216, 9.815], [0.001, 0.001, 9.81], [-0.002, 3.056, 9.817], [-0.002, 6.108, 9.814], [-0.002, 9.162, 9.813], [-6.13, 6.099, 12.087], [-6.105, 9.167, 12.088], [-6.098, 12.221, 12.02], [-3.066, 3.061, 12.033], [-3.068, 6.107, 12.084], [-3.036, 9.149, 12.075], [-3.052, 12.204, 12.056], [-0.004, -0.006, 12.0], [-0.014, 3.048, 12.053], [0.007, 6.112, 12.088], [0.014, 9.172, 12.049], [-4.592, 7.648, 11.938], [-4.575, 10.701, 11.908], [-4.594, 13.748, 11.897], [-1.537, 4.559, 11.917], [-1.506, 7.606, 11.93], [-1.513, 10.679, 11.921], [-4.594, 4.585, 11.927], [-7.658, 7.64, 11.92], [-7.635, 10.701, 11.925], [1.544, 7.645, 11.901], [-1.532, 1.52, 11.897], [0.166, 9.807, 14.342], [-0.318, 12.619, 14.324], [-3.301, 14.167, 14.376], [2.984, 9.03, 14.292], [1.695, 14.686, 14.52], [-0.92, 15.548, 14.405], [-3.908, 16.797, 14.617], [2.46, 11.844, 14.347], [0.676, 17.859, 14.341], [-1.974, 18.624, 14.412], [4.554, 13.492, 14.706], [-2.92, 11.464, 14.314], [-2.612, 21.494, 14.308], [3.835, 16.256, 14.518], [1.342, 8.82, 16.72], [0.714, 11.606, 16.693], [-2.149, 12.79, 16.677], [-5.0, 13.895, 16.655], [2.792, 13.466, 16.812], [0.034, 14.451, 16.775], [-2.747, 15.564, 16.793], [3.475, 10.601, 16.742], [2.082, 16.4, 16.722], [-0.669, 17.362, 16.727], [-3.444, 18.414, 16.872], [1.492, 19.194, 16.668], [-1.325, 20.235, 16.696], [5.053, 15.201, 16.82], [2.48, 7.646, 19.073], [1.825, 10.484, 19.073], [-1.012, 11.575, 19.073], [-3.849, 12.666, 19.073], [4.007, 12.23, 19.073], [1.17, 13.321, 19.073], [-1.667, 14.412, 19.073], [-4.504, 15.503, 19.073], [3.353, 15.067, 19.073], [0.516, 16.158, 19.073], [-2.322, 17.249, 19.073], [2.698, 17.904, 19.073], [-0.139, 18.995, 19.073], [-2.976, 20.086, 19.073], [0.152, 10.265, 21.426], [-0.503, 13.102, 21.426], [-3.34, 14.194, 21.426], [2.989, 9.174, 21.426], [1.68, 14.848, 21.426], [-1.158, 15.94, 21.426], [-3.995, 17.031, 21.426], [2.334, 12.011, 21.426], [1.025, 17.685, 21.426], [-1.812, 18.776, 21.426], [4.516, 13.757, 21.426], [-2.685, 11.356, 21.426], [-2.467, 21.614, 21.426], [3.862, 16.594, 21.426]]}, "run_times": ["search of a film's placings with PET-MAD (144 atoms): 66 s on 16 vCPUs (AMD EPYC).", "r²SCAN+rVV10 relaxation of a slab, 5 runs (56 to 144 atoms): 62 to 446 s each on 16 vCPUs (AMD EPYC, Intel Xeon)."]}